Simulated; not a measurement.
{"formula": "PbF4", "space_group": "I4/mmm", "property": "band gap", "method": {"name": "HSE06, without phonons or spin–orbit coupling, but for the values that name the coupling", "program": "dft", "known_error": "In our tests on 150 semiconductors to which it gave 1 to 4 eV, HSE06 missed the measured gap by 0.3 eV on average, and was up to about 1 eV too narrow in ionic ones."}, "notes": ["The change that spin–orbit coupling makes to the gap is from HSE06 made self-consistent with it.", "Coordinates of k are in the reciprocal axes of the conventional cell.", "The remaining notes are on the crystal's structure and ground state.", "A real form can lie above another if it is made at high pressure or temperature. DFT can also misrank two forms, as r²SCAN puts rutile above anatase, and hcp Co above bcc."], "values": {"band_gap_eV": 3.84, "gap_type": "indirect", "valence_top_at": "zone-boundary point k = (0.5, 0.5, 0)", "conduction_bottom_at": "Γ", "least_direct_gap_eV": 4.27, "least_direct_gap_at": "Γ", "band_gap_with_spin_orbit_eV": 3.84, "least_direct_gap_with_spin_orbit_eV": 4.29}, "structure": {"cell": {"a": 4.276, "c": 7.72}, "sites": [["Pb", "2a", 0, 0, 0], ["F", "4c", 0, 0.5, 0], ["F", "4e", 0, 0, 0.2555]], "relaxed_in": "r²SCAN+rVV10", "starting_structure": "a measured one from the Crystallography Open Database"}, "ground_state": {"method": "r²SCAN+rVV10", "program": "dft", "energy_above_hull_meV_per_atom": 33, "band_gap_eV": 2.68, "band_gap_with_spin_orbit_eV": 2.7, "magnetic_order": "none"}, "notes_on_the_results": {"notes": ["The remaining notes are on the crystal's structure and ground state.", "The crystal lies 33 meV per atom above another structure of this formula, one from OQMD in space group I4_1/amd."]}, "run_times": {"this_property": ["HSE06 single point (5 atoms, 128 k-points): 7 s on 16 vCPUs (AMD EPYC).", "HSE06 single point with band energies (5 atoms, 75 k-points, bands at 1 k-point): 7 s on 16 vCPUs (AMD EPYC).", "HSE06+SOC single point with band energies (5 atoms, 75 k-points, bands at 1 k-point): 39 s on 16 vCPUs (AMD EPYC).", "Together these used 14 vCPU-minutes."]}}